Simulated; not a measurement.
{"formula": "Sr2InAlO5", "space_group": "Cmc2_1", "property": "lattice thermal conductivity", "of": {"temperature_K": 300}, "method": {"name": "the phonons' Boltzmann equation with three-phonon, four-phonon and isotope scattering, and wave-like tunnelling between branches, on forces from r²SCAN", "program": "The DFT code, phono3py 4.13 and FourPhonon 1.3, with our own scripts for the force constants", "known_error": "In our test of r²SCAN near 300 K on 44 crystals that are bonded in three dimensions, it lay typically 13% above single crystals' measured values and 50% above polycrystals', and one in ten was off by a factor of 2."}, "notes": ["The crystal is taken as perfectly ordered, and any mixing of its elements on one kind of site, as in a solid solution, would usually lower the conductivity, and greatly if their masses differ widely.", "The conductivity is a mean over directions, for the perfect lattice as it is at 0 K, whether or not that survives to this temperature.", "The force constants were fitted to the forces in 78 randomly displaced supercells, with Born charges found by perturbation theory with r²SCAN.", "The strongest bonds set the cubic forces' share, which says little of a loosely held atom.", "The carriers' medians are weighted by the heat that each mode carries, and that of the free path needn't be the product of the other two. These medians follow whichever modes still carry the heat, so more scattering can raise them.", "The carriers' speed along a direction is only its part that way, and the figures that name no direction are of the mean.", "Branches are counted from the lowest at each wavevector.", "The phonons' mesh has 390 wavevectors, and a listed mode's share of the heat is that of all its equivalent wavevectors together. The modes nearest Γ also stand for the longer waves that the mesh misses, so their shares, and those of the lowest frequencies, depend on the mesh.", "Tunnelling between branches is in the conductivity, and is left out of the shares of the heat and of the medians.", "An element's sites are numbered in the order in which the structure lists them.", "Wavevectors q are in the reciprocal axes of the conventional cell. After ≡ comes the shortest equivalent one.", "The remaining notes are on the crystal's structure and ground state.", "The gap in r²SCAN is typically 20 to 30% too narrow, by our tests."], "structure": {"cell": {"a": 3.3, "b": 14.096, "c": 10.668}, "sites": [["Sr", "4a", 0, 0.1026, 0], ["Sr", "4a", 0, 0.137, 0.3526], ["In", "4a", 0, 0.2121, 0.6424], ["Al", "4a", 0, 0.4506, 0.2368], ["O", "4a", 0, 0.043, 0.6626], ["O", "4a", 0, 0.287, 0.0092], ["O", "4a", 0, 0.3243, 0.2738], ["O", "4a", 0, 0.3596, 0.6702], ["O", "4a", 0, 0.4971, 0.8843]], "relaxed_in": "r²SCAN", "starting_structure": "a calculated one from the Alexandria database"}, "values": {"conductivity_W_per_m_K": 4.7, "conductivity_by_axis_W_per_m_K": {"a": 8.3, "b": 2.5, "c": 3.2}, "isotopically_pure_conductivity_W_per_m_K": 4.7, "conductivity_in_100_nm_grains_W_per_m_K": 3.5, "conductivity_by_axis_within_one_100_nm_grain_W_per_m_K": {"a": 6.4, "b": 1.7, "c": 2.3}, "frequency_below_which_heat_is_carried_in_100_nm_grains_cm-1": {"50%": 91, "90%": 287}, "percent_of_heat_by_the_lowest_three_branches_in_100_nm_grains": 42, "lattice_thermal_diffusivity_mm2_per_s": 2.0, "isochoric_heat_capacity_MJ_per_m3_K": 2.39, "heat_carriers": {"median_free_path_nm": 21, "median_speed_km_per_s": 2.8, "median_lifetime_ps": 7.4, "percent_of_heat_capacity_that_carries_half_the_heat": 1.1}, "heat_carriers_along_the_best_direction": {"median_speed_km_per_s": 2.3, "median_lifetime_ps": 4.4, "percent_of_heat_capacity_that_carries_half_the_heat": 1.8}, "heat_carriers_along_the_worst_direction": {"median_speed_km_per_s": 2.7, "median_lifetime_ps": 14, "percent_of_heat_capacity_that_carries_half_the_heat": 0.12}, "frequency_below_which_heat_is_carried_cm-1": {"50%": 64, "90%": 225}, "percent_of_heat_by_frequency_cm-1": {"0 to 50": 33, "50 to 100": 32, "100 to 150": 16, "150 to 200": 6, "200 to 250": 4, "250 to 300": 1, "300 to 350": 1, "350 to 400": 1, "over 400": 5}, "percent_of_heat_by_branch": {"1": 14, "2": 21, "3": 21, "4": 4, "5": 4, "6": 2, "7 to 54": 33}, "modes_that_carry_the_most_heat": [{"branch": 3, "at": "q = (1/13, 0, 0)", "equivalent_wavevectors": 2, "frequency_cm-1": 51, "speed_km_per_s": 6.3, "lifetime_ps": 35, "percent_of_heat": 5.6}, {"branch": 2, "at": "q = (0, 1/3, 0)", "equivalent_wavevectors": 2, "frequency_cm-1": 29, "speed_km_per_s": 3.5, "lifetime_ps": 69, "percent_of_heat": 3.6}, {"branch": 2, "at": "q = (1/13, 0, 0)", "equivalent_wavevectors": 2, "frequency_cm-1": 28, "speed_km_per_s": 3.6, "lifetime_ps": 51, "percent_of_heat": 2.7}, {"branch": 3, "at": "q = (1/13, 0, 1/5)", "equivalent_wavevectors": 4, "frequency_cm-1": 58, "speed_km_per_s": 5.7, "lifetime_ps": 13, "percent_of_heat": 2.6}, {"branch": 2, "at": "q = (1/13, 0, 1/5)", "equivalent_wavevectors": 4, "frequency_cm-1": 35, "speed_km_per_s": 3.4, "lifetime_ps": 32, "percent_of_heat": 2.4}, {"branch": 2, "at": "q = (0, 1/3, 1/5)", "equivalent_wavevectors": 4, "frequency_cm-1": 35, "speed_km_per_s": 3.4, "lifetime_ps": 32, "percent_of_heat": 2.3}, {"branch": 2, "at": "q = (1/13, 1/3, 1/5)", "equivalent_wavevectors": 8, "frequency_cm-1": 42, "speed_km_per_s": 3.1, "lifetime_ps": 18, "percent_of_heat": 2.0}, {"branch": 3, "at": "q = (1/13, 1/3, 0)", "equivalent_wavevectors": 4, "frequency_cm-1": 64, "speed_km_per_s": 5.2, "lifetime_ps": 11, "percent_of_heat": 1.9}], "heat_capacity_weighted_anharmonic_linewidth_percent_of_frequency": 2.3, "cubic_forces_at_classical_thermal_displacements_percent_of_harmonic": 17, "four_phonon_percent_of_heat_carrying_phonons_scattering": 5, "tunnelling_percent_of_conductivity": 8}, "ground_state": {"method": "r²SCAN", "program": "dft", "energy_above_hull_meV_per_atom": 66, "magnetic_order": "none"}, "notes_on_the_results": {"notes": ["The conductivity would be 5% higher without four-phonon scattering, and 3% lower in the relaxation-time approximation.", "Our own correction for the longest sound waves, which phono3py's mesh samples poorly, gives 13% of the conductivity.", "The grains' walls are taken to scatter every phonon. The conductivity in grains includes 0.36 W/(m K) of tunnelling, which was calculated again with the walls' scattering added to the modes' widths. The values by axis within one grain include tunnelling.", "Tunnelling isn't calculated again for the mean values without four-phonon scattering and with one isotope of each element, but is held at 0.36 W/(m K).", "By the fitted force constants, the lowest optical mode at Γ is 79 cm⁻¹, moving the atoms mostly along a, with 52% of its kinetic energy on In, 28% on Sr (17% on Sr1 and 12% on Sr2) and 15% on O; and the lowest mode of the waves that double the cell, at the zone-boundary point q = (1, 0, 0) ≡ (0, 1, 0), is 42 cm⁻¹, with 46% of its kinetic energy on Sr (36% on Sr1 and 10% on Sr2), 24% on In, 17% on O and 13% on Al. A mode can be low because its atoms are heavy, so these shares needn't show which atom is held most loosely.", "A separate calculation of its harmonic spectrum, by frozen waves, found no imaginary mode at its own wavevectors."]}, "run_times": {"this_property": ["Drawing of randomly displaced supercells: 2 s on 4 vCPUs (AMD EPYC).", "r²SCAN single point, 18 runs: from 19 s (54 atoms, 4 k-points) to 49 s (90 atoms, 2 k-points) on 4 vCPUs (Intel Xeon), summing to 10 min.", "r²SCAN single point, 64 runs: from 5 s (72 atoms, 4 k-points) to 38 s (90 atoms, 4 k-points) on 16 vCPUs, summing to 17 min.", "r²SCAN DFPT permittivity and Born charges with their ground state (18 atoms, 81 k-points, further k-points of its own for the field's response): 15 s on 16 vCPUs (Intel Xeon).", "phono3py and FourPhonon, phonon Boltzmann transport with three-phonon scattering and randomly sampled four-phonon processes, after a fit of force constants to given forces (18 atoms, 390 three-phonon q-points): 4.8 min on 16 vCPUs (AMD EPYC).", "Together these used 6.5 vCPU-hours."]}}